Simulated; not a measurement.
{"formula": "TaCrP", "space_group": "Pnma", "property": "Bader charges", "method": {"name": "r²SCAN, with Bader's analysis of the density", "program": "our DFT code", "known_error": "In our tests on over 100 crystals, our DFT code's and VASP's mean charges of an element differed by 0.01 e in the median, and by about 0.3 e at most, in perchlorates, where our DFT code's match a calculation with all the electrons."}, "notes": ["A Bader charge is not an oxidation state: in a salt it's usually smaller, and in an alloy it also counts how the atoms share the space.", "Our own script averages the atoms' charges, and gives any maximum of the density on a bond between two like atoms of a non-metal or metalloid to those atoms.", "Electrons between the atoms, as in an electride, count as an atom's unless the density has a maximum there.", "The values leave out spin–orbit coupling.", "The remaining notes are on the crystal's structure and ground state.", "r²SCAN can give a metal moments that are too large, or that the real one lacks, and can choose the wrong order."], "values": {"mean_charges_e": {"Ta": 1.15, "Cr": 0.53, "P": -1.67}, "mean_basin_volumes_Å3": {"Ta": 13.8, "Cr": 10.2, "P": 16.3}}, "structure": {"cell": {"a": 6.244, "b": 3.512, "c": 7.36}, "sites": [["Ta", "4c", 0.03, 0.25, 0.1719], ["Cr", "4c", 0.1435, 0.25, 0.5614], ["P", "4c", 0.2695, 0.25, 0.8688]], "relaxed_in": "r²SCAN", "starting_structure": "a calculated one from the Materials Project"}, "ground_state": {"method": "r²SCAN", "program": "our DFT code", "energy_above_hull_meV_per_atom": 0, "magnetic_order": "ferromagnetic"}, "run_times": {"this_property": ["Our DFT code, r²SCAN single point with Bader charges (12 atoms, 540 k-points, spin-polarised): 43 s on 16 vCPUs (Intel Xeon)."]}}